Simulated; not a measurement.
{"about": "The threshold displacement energy is the least kinetic energy that one atom of a crystal has to be given for a defect to be left behind. It decides which ions and electrons damage the crystal in plasma etching, ion implantation and electron microscopy, and it depends strongly on the direction of the kick.", "case": "O, bonded to 6 Mg, in MgO (rock salt structure), kicked in one direction (random direction 4, along [−0.38 0.53 1], 33° from pointing at a bonded neighbour)", "series": ["Displacing O, bonded to 6 Mg, in MgO (rock salt structure), as the kick's direction (indexed in cubic axes) changes", "Displacing an atom X, bonded to 6 A, in crystals AX of the rock salt structure, with the kick's direction fixed (random direction 4, along [−0.38 0.53 1], 33° from pointing at a bonded neighbour), as the crystal changes"], "method": "Born–Oppenheimer molecular dynamics in r²SCAN, in VASP (plane waves to 400 eV, the PAW files Mg, O_GW_new, the Γ point alone, no spin, and Gaussian smearing of 0.1 eV), in a cell of 184 atoms at the lattice constants of r²SCAN. One atom of the relaxed crystal is given the kick, and our own velocity Verlet integrator moves the atoms on VASP's forces. Friction on the half of the atoms that lie farthest from the kick stands in for the rest of the crystal. A trajectory ends once every atom is back on a site of its own element, though not necessarily its first one, or once the damage has stopped changing. What is left is then relaxed, and counts as damage if an atom is still out of place and the cell lies over 0.5 eV above the perfect one. The kick is raised in strides of 20%, or more while no atom gets far, and the first stride that leaves damage is halved. Where an atom first went over 1.8 bonds and came back, at under two thirds of the threshold, the kicks 9.5% on either side are tried too.", "limits": "The nuclei are classical and start at rest, with no thermal or zero-point motion, which would blur the threshold. The electrons stay in their lowest state without spin, so excited states and doping play no part. The cell as a whole is neutral, though a vacancy and an interstitial in it can take opposite charges. Damage counts as lasting if it's still there at the end, however small the barrier to its healing, so much of it may not survive at room temperature. A stronger kick doesn't always leave more damage, and a narrow window of damage can be missed between the kicks that were tried, or below them.", "tests_of_the_method": "The cell's size, the friction and the rules for ending a trajectory were tested without DFT, on 180 thresholds in eight classical models of Si, diamond, SiC, GaN, CdTe, quartz and MgO, against longer runs in cells of about 4,000 atoms with no friction, and with the damage relaxed in both. Of the thresholds for any damage, 60% were the same and 86% within 20%, but 8% differed by over a factor of 1.5, and those for a vacancy and an interstitial did about as well. In the same models a search in steps of 9.5% found a lower window of damage in a tenth of the cases, a median 30% lower. The PAW files' errors at short range are from two free atoms' energy in r²SCAN, in VASP at 400 eV, less that with all electrons, in PySCF. Of 24 relaxed vacancy–interstitial pairs that were drawn at random (in Al2O3, AlN, GaAs, Ge, MgO, Si3N4, SiC, SiGe, SiO2), and run for 0.5 ps at about 250 K, 24 lasted. ", "lab_check": "In oxides this method missed its check against measurements. It sets r²SCAN's least threshold for a vacancy and an interstitial, over 10 to 16 directions, against one study's least threshold for each atom, as measured by irradiation with electrons: Al in Al2O3, 16.4 against 18 eV (−9%, Radiation Effects 74, 181 (1983)); O in Al2O3, 21.6 against 76 eV (−72%, Radiation Effects 74, 181 (1983)); O in MgO, 19.7 against 49 eV (−60%, J. Chem. Phys. 90, 807 (1989)). Other measurements for O in Al2O3 run from 40 to 90 eV. The median error is 60%, against a pass mark of 25%. Of the 3 pairs whose measured values differ by a factor of 1.5 or more, 3 are in the right order, against a mark of 80%, and the error in their log ratios is 81% of those ratios' size, against a mark of 50%. That is 3 of the 6 atoms that were planned, and the rest were left out for their cost and their little use in chips. Our damage may be among any element and has to last only a picosecond or less, whereas a measurement is put down to one element, and sees only defects that last far longer. The cause of the miss isn't known. These lowest pairs were each run for 0.5 ps at about 280 K and at 890 K. That of O in Al2O3 healed in one of its two runs, but the next lowest, at 23.7 eV, lasted, as did the other two.", "crystal_in_r²SCAN": {"name": "MgO (rock salt structure)", "axes_in_which_directions_are_indexed_Å": {"a": [4.195, 0.0, 0.0], "b": [0.0, 4.195, 0.0], "c": [0.0, 0.0, 4.195]}, "volume_per_atom_Å³": 9.23, "masses_Da": {"Mg": 24.3, "O": 16.0}, "shortest_distance_between_the_supercell's_images_Å": 12.9, "the_struck_atom's_bonds_Å": {"Mg": [2.1, 2.1, 2.1, 2.1, 2.1, 2.1]}, "the_struck_atom's_Bader_charge": -1.66, "mean_Bader_charges": {"Mg": 1.66, "O": -1.66}}, "direction": {"name": "random direction 4, along [−0.38 0.53 1], 33° from pointing at a bonded neighbour", "unit_vector": [-0.315, 0.447, 0.837], "atoms_near_its_line": [{"element": "Mg", "ahead_Å": 0.66, "aside_Å": 1.99}, {"element": "Mg", "ahead_Å": 0.94, "aside_Å": 1.88}, {"element": "Mg", "ahead_Å": 1.76, "aside_Å": 1.15}, {"element": "O", "ahead_Å": 2.42, "aside_Å": 1.72}, {"element": "O", "ahead_Å": 2.69, "aside_Å": 1.24}, {"element": "Mg", "ahead_Å": 3.35, "aside_Å": 1.39}, {"element": "Mg", "ahead_Å": 4.45, "aside_Å": 1.48}]}, "threshold_displacement_energy_in_r²SCAN": {"for_any_lasting_damage": {"eV": 34.2, "between_eV": [32.6, 35.7]}, "for_a_vacancy_and_an_interstitial": {"eV": 34.2, "between_eV": [32.6, 35.7]}, "about": "Each is the middle of the two kicks that it lies between. The second needs an empty site: one that is left over when as many sites as possible are each given an atom of their own, within 0.8 of their shortest bond, or 0.65 for an atom of another element that has a nearer site. The second is usually sought up to three times the first, or 153 eV. The first also counts switched bonds and swapped atoms, if they cost over 0.5 eV. Either counts damage among any of the crystal's elements, and not only the struck one."}, "kicks_tried_in_r²SCAN": [{"kick_eV": 11.9, "outcome": "no damage: the crystal healed", "farthest_move_of_the_struck_atom_Å": 1.36, "most_kinetic_energy_of_another_atom_eV": 2.2, "fs": 57, "steps": 26, "drift_in_energy_as_percent_of_the_kick": 1.9}, {"kick_eV": 17.2, "outcome": "no damage: the crystal healed", "farthest_move_of_the_struck_atom_Å": 1.76, "most_kinetic_energy_of_another_atom_eV": 3.0, "fs": 94, "steps": 46, "drift_in_energy_as_percent_of_the_kick": 2.3}, {"kick_eV": 20.6, "outcome": "no damage: the crystal healed", "farthest_move_of_the_struck_atom_Å": 1.99, "most_kinetic_energy_of_another_atom_eV": 3.4, "fs": 89, "steps": 48, "drift_in_energy_as_percent_of_the_kick": 2.2}, {"kick_eV": 24.8, "outcome": "no damage: the crystal healed", "farthest_move_of_the_struck_atom_Å": 2.26, "most_kinetic_energy_of_another_atom_eV": 3.8, "fs": 88, "steps": 53, "drift_in_energy_as_percent_of_the_kick": 1.5}, {"kick_eV": 29.7, "outcome": "no damage: the crystal healed as it was relaxed", "farthest_move_of_the_struck_atom_Å": 2.92, "most_kinetic_energy_of_another_atom_eV": 5.7, "fs": 275, "steps": 99, "drift_in_energy_as_percent_of_the_kick": 2.0}, {"kick_eV": 32.6, "outcome": "no damage: the crystal healed", "farthest_move_of_the_struck_atom_Å": 3.31, "most_kinetic_energy_of_another_atom_eV": 7.7, "fs": 223, "steps": 103, "drift_in_energy_as_percent_of_the_kick": 1.4}, {"kick_eV": 35.7, "outcome": "damage (empty sites: 1 O; atoms between sites or sharing one: 2 O)", "farthest_move_of_the_struck_atom_Å": 3.37, "most_kinetic_energy_of_another_atom_eV": 9.5, "stored_energy_eV": 10.05, "fs": 303, "steps": 119, "drift_in_energy_as_percent_of_the_kick": 1.8}], "course_of_the_weakest_damaging_kick_in_r²SCAN": {"kick_eV": 35.7, "columns": ["fs", "the struck atom's distance from its site, Å", "its kinetic energy, eV", "the cell's potential energy, eV"], "rows": [[2.71, 0.56, 33.43, 2.27], [3.8, 0.77, 30.82, 4.84], [5.49, 1.08, 25.0, 10.19], [8.62, 1.56, 18.24, 13.32], [12.32, 2.05, 15.64, 13.74], [19.3, 2.66, 4.76, 18.0], [28.38, 2.89, 2.3, 21.76], [42.57, 3.18, 0.98, 25.24], [62.66, 3.37, 0.53, 27.39], [93.98, 2.94, 1.0, 20.77], [140.87, 2.84, 0.63, 20.14], [209.51, 2.95, 0.14, 18.3]], "highest_potential_energy": {"eV": 27.39, "as_percent_of_the_kick": 77, "fs": 62.7, "the_struck_atom's_distance_from_its_site_Å": 3.37}, "most_kinetic_energy_of_another_atom": {"element": "Mg", "eV": 9.54, "fs": 21.9}, "closest_approaches_Å": {"Mg–Mg": 2.12, "Mg–O": 1.31, "O–O": 1.27}, "error_of_the_PAW_files_for_two_free_atoms_that_close_as_percent_of_the_kick": {"Mg–O": 0.9, "O–O": 0.2}}, "what_it_leaves_in_r²SCAN": {"kick_eV": 35.7, "the_struck_atom_ends": "on another site of its own element, 2.9 Å from its start", "empty_sites": [{"element": "O", "from_the_struck_atom's_site_Å": 0.0}], "atoms_out_of_place": 2, "those_atoms": [{"atom": "another O (number 3)", "moved_Å": 2.42, "nearest_site": "O", "from_that_site_Å": 0.71, "from_the_nearest_empty_site_or_its_periodic_image_Å": 4.48, "shares_that_site_with_number": 87, "neighbours_Å": [["O", 1.41], ["Mg", 1.92], ["Mg", 1.92], ["Mg", 1.92]]}, {"atom": "another O (number 87)", "moved_Å": 0.7, "nearest_site": "O", "from_that_site_Å": 0.7, "from_the_nearest_empty_site_or_its_periodic_image_Å": 5.8, "shares_that_site_with_number": 3, "neighbours_Å": [["O", 1.41], ["Mg", 1.92], ["Mg", 1.92], ["Mg", 1.92]]}], "atoms_that_took_a_like_atom's_site": 1, "stored_energy_eV": 10.05, "stored_as_percent_of_the_kick": 28}, "energies_by_method": {"about": "Single points in VASP, without spin, on the r²SCAN structures from the kick of 35.7 eV, each less the perfect cell's energy in the same method. They show how far the methods agree on the energies behind the threshold, and aren't thresholds themselves.", "potential_energy_of_its_highest_frame": {"r²SCAN": {"eV": 27.39}, "PBEsol": {"eV": 26.02, "percent_over_r²SCAN": -5.0}, "RPBE": {"eV": 27.53, "percent_over_r²SCAN": 0.5}, "HSE06": {"eV": 26.84, "percent_over_r²SCAN": -2.0}, "with_other_settings": {"r²SCAN on four k-points": {"eV": 27.42, "percent_over_r²SCAN": 0.1}}, "the_methods_agree_on_its_sign": true}, "energy_stored_in_the_relaxed_damage": {"r²SCAN": {"eV": 10.05}, "PBEsol": {"eV": 9.31, "percent_over_r²SCAN": -7.3}, "RPBE": {"eV": 9.8, "percent_over_r²SCAN": -2.5}, "HSE06": {"eV": 9.67, "percent_over_r²SCAN": -3.7}, "with_other_settings": {"r²SCAN on four k-points": {"eV": 10.08, "percent_over_r²SCAN": 0.4}}, "the_methods_agree_on_its_sign": true}, "spin": "In r²SCAN, a start from parallel moments on the atoms around the damage finds no lower state with spin."}, "projectiles_from_r²SCAN's_threshold_for_any_damage": {"about": "The least energy with which each could hand a free atom of this element 34.2 eV, in one head-on collision. These aren't a real ion's thresholds: it loses energy on its way in and pushes on several atoms at once, but in a compound can hand on more by way of another element's atom.", "ions_eV": {"H": 153.0, "He": 53.4, "B": 35.5, "F": 34.5, "Ar": 41.9, "As": 59.0, "Xe": 88.3}, "electron_keV": 207.0}, "structures": {"about": "Lengths are in Å, positions are Cartesian, and atoms are counted from 0.", "primitive_cell": {"symbols": ["Mg", "O"], "cell": [[0.0, 2.0975, 2.0975], [2.0975, 0.0, 2.0975], [2.0975, 2.0975, 0.0]], "positions": [[0.0, 0.0, 0.0], [2.0975, 2.0975, 2.0975]]}, "struck_atom_of_the_primitive_cell": 1, "supercell_in_primitive_vectors": [[5, -2, -3], [3, 3, -2], [4, -2, 2]], "struck_atom_of_the_supercell": {"number": 1, "starts_at": [2.098, 2.098, 2.098]}, "supercell_after_the_kick_of_35.7_eV": {"symbols": ["Mg", "O", "Mg", "O", "Mg", "O", "Mg", "O", "Mg", "O", "Mg", "O", "Mg", "O", "Mg", "O", "Mg", "O", "Mg", "O", "Mg", "O", "Mg", "O", "Mg", "O", "Mg", "O", "Mg", "O", "Mg", "O", "Mg", "O", "Mg", "O", "Mg", "O", "Mg", "O", "Mg", "O", "Mg", "O", "Mg", "O", "Mg", "O", "Mg", "O", "Mg", "O", "Mg", "O", "Mg", "O", "Mg", "O", "Mg", "O", "Mg", "O", "Mg", "O", "Mg", "O", "Mg", "O", "Mg", "O", "Mg", "O", "Mg", "O", "Mg", "O", "Mg", "O", "Mg", "O", "Mg", "O", "Mg", "O", "Mg", "O", "Mg", "O", "Mg", "O", "Mg", "O", "Mg", "O", "Mg", "O", "Mg", "O", "Mg", "O", "Mg", "O", "Mg", "O", "Mg", "O", "Mg", "O", "Mg", "O", "Mg", "O", "Mg", "O", "Mg", "O", "Mg", "O", "Mg", "O", "Mg", "O", "Mg", "O", "Mg", "O", "Mg", "O", "Mg", "O", "Mg", "O", "Mg", "O", "Mg", "O", "Mg", "O", "Mg", "O", "Mg", "O", "Mg", "O", "Mg", "O", "Mg", "O", "Mg", "O", "Mg", "O", "Mg", "O", "Mg", "O", "Mg", "O", "Mg", "O", "Mg", "O", "Mg", "O", "Mg", "O", "Mg", "O", "Mg", "O", "Mg", "O", "Mg", "O", "Mg", "O", "Mg", "O", "Mg", "O", "Mg", "O", "Mg", "O"], "cell": [[-10.4877, 4.1951, 6.2926], [2.0975, 2.0975, 12.5853], [0.0, 12.5853, 4.1951]], "positions": [[0.0, 0.0, 0.0], [2.01, 4.19, 4.12], [-0.03, 2.09, 2.09], [3.78, 3.78, 5.89], [-0.01, 6.3, 2.1], [2.1, 8.38, 4.2], [-2.11, 2.09, 4.19], [-0.04, 4.19, 6.29], [-0.03, 4.19, 4.16], [2.11, 6.28, 6.29], [-0.03, 2.07, 6.29], [2.11, 4.2, 8.38], [-4.19, 4.19, 4.2], [-2.09, 6.29, 6.3], [-2.09, 6.29, 4.2], [0.0, 8.39, 6.29], [0.0, 8.39, 4.19], [2.09, 10.48, 6.29], [-2.11, 4.19, 6.29], [0.0, 6.29, 8.39], [-0.01, 6.3, 6.29], [2.1, 8.39, 8.39], [-0.01, 4.2, 8.4], [2.09, 6.29, 10.49], [-6.29, 4.19, 6.29], [-4.19, 6.29, 8.38], [-4.18, 6.29, 6.29], [-2.1, 8.39, 8.39], [-2.1, 8.39, 6.29], [-0.01, 10.48, 8.39], [-0.01, 10.48, 6.29], [2.08, 12.56, 8.38], [-4.19, 4.19, 8.39], [-2.1, 6.29, 10.49], [-2.1, 6.29, 8.39], [0.0, 8.39, 10.49], [0.0, 8.39, 8.39], [2.09, 10.48, 10.49], [-2.1, 4.2, 10.49], [-0.01, 6.29, 12.58], [0.0, 6.29, 10.49], [2.1, 8.39, 12.59], [-0.01, 4.19, 12.58], [2.06, 6.3, 14.66], [-8.39, 6.29, 6.29], [-6.29, 8.4, 8.35], [-6.29, 8.39, 6.29], [-4.2, 10.49, 8.39], [-4.19, 10.49, 6.29], [-2.11, 12.58, 8.39], [-2.11, 12.58, 6.29], [-0.03, 14.67, 8.38], [-8.4, 4.17, 8.38], [-6.3, 6.21, 10.41], [-6.28, 6.26, 8.36], [-4.2, 8.39, 10.5], [-4.18, 8.39, 8.38], [-2.1, 10.48, 10.49], [-2.1, 10.49, 8.39], [-0.02, 12.56, 10.49], [-0.01, 12.58, 8.38], [2.01, 14.6, 10.48], [-6.3, 4.17, 10.46], [-4.2, 6.3, 12.59], [-4.21, 6.29, 10.49], [-2.06, 8.39, 12.59], [-2.09, 8.39, 10.48], [0.01, 10.49, 12.59], [-0.01, 10.48, 10.49], [2.1, 12.58, 12.59], [-4.18, 4.18, 12.59], [-2.09, 6.29, 14.68], [-2.09, 6.28, 12.58], [0.0, 8.39, 14.69], [0.01, 8.39, 12.59], [2.1, 10.49, 14.68], [-2.1, 4.2, 14.68], [-0.01, 6.29, 16.77], [-0.01, 6.29, 14.68], [2.09, 8.39, 16.78], [-8.42, 8.4, 8.36], [-6.29, 10.48, 10.5], [-6.29, 10.5, 8.38], [-4.2, 12.59, 10.48], [-4.19, 12.58, 8.39], [-2.11, 14.68, 10.49], [-8.41, 6.28, 10.49], [-5.88, 8.8, 12.98], [-6.31, 8.37, 10.34], [-4.11, 10.57, 12.6], [-4.19, 10.49, 10.51], [-2.07, 12.61, 12.59], [-2.1, 12.58, 10.49], [0.0, 14.69, 12.59], [-6.3, 6.14, 12.58], [-4.11, 8.4, 14.76], [-4.04, 8.41, 12.6], [-2.08, 10.5, 14.7], [-2.07, 10.52, 12.59], [0.01, 12.59, 14.69], [0.01, 12.59, 12.59], [2.1, 14.69, 14.68], [-4.19, 6.31, 14.69], [-2.07, 8.39, 16.8], [-2.07, 8.4, 14.71], [0.01, 10.49, 16.78], [0.01, 10.49, 14.69], [2.1, 12.58, 16.78], [-8.39, 12.58, 8.39], [-6.29, 14.68, 10.48], [-6.29, 14.68, 8.39], [-4.19, 16.78, 10.49], [-8.39, 10.47, 10.49], [-6.29, 12.62, 12.59], [-6.29, 12.59, 10.47], [-4.19, 14.69, 12.59], [-4.2, 14.68, 10.49], [-2.1, 16.78, 12.59], [-8.55, 8.38, 12.57], [-6.28, 10.57, 14.76], [-6.27, 10.63, 12.6], [-4.18, 12.61, 14.69], [-4.16, 12.61, 12.59], [-2.09, 14.69, 14.69], [-2.09, 14.69, 12.59], [0.0, 16.78, 14.68], [-8.39, 6.29, 14.66], [-6.29, 8.39, 16.82], [-6.27, 8.41, 14.83], [-4.18, 10.5, 16.8], [-4.18, 10.5, 14.7], [-2.09, 12.59, 16.79], [-2.09, 12.59, 14.69], [0.0, 14.68, 16.78], [0.0, 14.68, 14.68], [2.08, 16.78, 16.77], [-6.29, 6.28, 16.79], [-4.18, 8.39, 18.87], [-4.16, 8.4, 16.8], [-2.09, 10.49, 18.88], [-2.09, 10.5, 16.79], [0.0, 12.58, 18.88], [0.0, 12.59, 16.78], [2.08, 14.67, 18.87], [-8.39, 14.68, 10.48], [-6.29, 16.75, 12.56], [-8.4, 12.59, 12.59], [-6.29, 14.68, 14.68], [-6.29, 14.68, 12.58], [-4.19, 16.77, 14.68], [-8.37, 10.49, 14.69], [-6.29, 12.61, 16.8], [-6.28, 12.61, 14.71], [-4.19, 14.69, 16.79], [-4.19, 14.69, 14.69], [-2.1, 16.78, 16.78], [-8.4, 8.39, 16.79], [-6.3, 10.5, 18.87], [-6.29, 10.52, 16.8], [-4.19, 12.59, 18.88], [-4.19, 12.59, 16.79], [-2.1, 14.68, 18.88], [-2.09, 14.68, 16.78], [-0.01, 16.78, 18.87], [-8.4, 14.67, 14.68], [-6.29, 16.74, 16.78], [-8.39, 12.59, 16.78], [-6.29, 14.69, 18.89], [-6.29, 14.68, 16.79], [-4.2, 16.78, 18.88], [-8.4, 10.49, 18.87], [-6.29, 12.59, 20.97], [-6.29, 12.6, 18.88], [-4.19, 14.68, 20.97], [-4.19, 14.69, 18.88], [-2.1, 16.78, 20.97], [-8.42, 16.75, 16.78], [-6.29, 18.89, 18.87], [-8.39, 14.68, 18.88], [-6.29, 16.78, 20.97], [-6.29, 16.77, 18.89], [-4.2, 18.87, 20.98], [-8.39, 16.78, 20.97], [-6.3, 18.86, 23.06]]}}, "run_times": ["r²SCAN relaxation of the crystal's own cell in VASP (2 atoms): 17 s on 16 vCPUs (AMD EPYC).", "r²SCAN relaxation in VASP (184 atoms): 409 s on 32 vCPUs (AMD EPYC).", "a leg of a r²SCAN trajectory in VASP, 10 runs (184 atoms): 1,043 to 3,679 s each on 32 vCPUs (AMD EPYC, Intel Xeon).", "r²SCAN relaxation after a trajectory, in VASP, 2 runs (184 atoms): 943 to 1,542 s each on 32 vCPUs (Intel Xeon).", "single points in VASP (r²SCAN, PBEsol, RPBE), 3 runs (184 atoms): 128 to 186 s each on 32 vCPUs (AMD EPYC, Intel Xeon).", "single point in VASP (r²SCAN), 4 runs (184 atoms): 189 to 385 s each on 32 vCPUs (AMD EPYC).", "single points in VASP (r²SCAN, HSE06), 3 runs (184 atoms): 754 to 966 s each on 32 vCPUs (AMD EPYC).", "r²SCAN single point in VASP, with Bader's charges by critic2 (184 atoms): 137 s on 32 vCPUs (AMD EPYC)."]}